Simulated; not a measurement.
{"formula": "TiNbInC", "space_group": "P-6m2", "property": "Bader charges", "method": {"name": "r²SCAN, with Bader's analysis of the density", "program": "our DFT code", "known_error": "In our tests on over 100 crystals, our DFT code's and VASP's mean charges of an element differed by 0.01 e in the median, and by about 0.3 e at most, in perchlorates, where our DFT code's match a calculation with all the electrons."}, "notes": ["Sites are numbered by element in the order of the structure's list, and are given only where an element's atoms differ by 0.05 e or more.", "A Bader charge is not an oxidation state: in a salt it's usually smaller, and in an alloy it also counts how the atoms share the space.", "Our own script averages the atoms' charges, and gives any maximum of the density on a bond between two like atoms of a non-metal or metalloid to those atoms.", "Electrons between the atoms, as in an electride, count as an atom's unless the density has a maximum there."], "structure": {"cell": {"a": 3.131, "c": 14.42}, "sites": [["Ti", "2g", 0, 0, 0.3329], ["Nb", "2h", "1/3", "2/3", 0.1693], ["In", "1a", 0, 0, 0], ["In", "1d", "1/3", "2/3", 0.5], ["C", "2i", "2/3", "1/3", 0.2572]], "relaxed_in": "r²SCAN", "starting_structure": "a calculated one from the Open Quantum Materials Database"}, "values": {"mean_charges_e": {"Ti": 1.49, "Nb": 1.16, "In": -0.67, "C": -1.99}, "charges_of_unlike_sites_e": {"In1": -0.51, "In2": -0.83}, "mean_basin_volumes_Å3": {"Ti": 10.1, "Nb": 14.6, "In": 24.1, "C": 12.5}}, "ground_state": {"method": "r²SCAN", "program": "our DFT code", "energy_above_hull_meV_per_atom": 0, "magnetic_order": "none"}, "run_times": {"this_property": ["Our DFT code, r²SCAN single point with Bader charges (8 atoms, 1,024 k-points): 32 s on 4 vCPUs (AMD EPYC)."]}}